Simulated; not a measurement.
{"formula": "CaAl4S7", "space_group": "Pmn2_1", "property": "point defect", "of": {"defect": "Mg on Al's site", "site": ["Al", "4b", 0.2493, 0.8352, 0.7341]}, "method": {"name": "HSE06 supercell at one k-point, with the atoms held where r²SCAN left them after a search in PBEsol, and corrected for its size", "program": "VASP 6.6.1, with our DFT code for the band gap and the permittivities, and pydefect 0.10.1 for the correction", "known_error": "Only two deep acceptors' levels were checked, which were 0.06 and 0.13 eV deeper than measured; it binds localised holes less deeply than our study in r²SCAN, by up to 2 eV in the widest gaps."}, "notes": ["Charges from +1 to −1 were calculated, in a supercell of 96 atoms whose images lie 12.5 Å apart. There, at one mean-value k-point, away from Γ, VASP relaxed eleven defect structures with PBEsol, and then, with r²SCAN, the best at each charge that the defect held. A relaxation stops, often at its first step in the second functional, once it is predicted to gain under 4 meV more in the first or 8 meV in the second, and that gain is counted. One that runs out of steps may have up to 50 meV left. The size correction (after Kumagai and Oba) uses a static permittivity of 6.9 to 8.2 by axis. Of two sites it is on the one that is lowest at a charge of −1, by 0.25 eV in PBEsol. Its other charges were started only there, and on another site its levels may differ.", "This Mg has no valence electron left to give once the defect's charge is −1, so at +1 the further holes are on the host's atoms. Only the nearest neighbours are listed, so longer bonds may be left out.", "The remaining notes are on the crystal's structure and ground state.", "The gap in r²SCAN is typically 20 to 30% too narrow, by our tests."], "caution": "Some of these results are doubtful; see the notes after them.", "values": {"host_band_gap_eV": 4.52, "stable_charges": [1, -1], "further_charges_may_be_stable": true, "transition_levels": [{"charges": "+1/-1", "above_valence_band_eV": 0.83, "below_conduction_band_eV": 3.69}]}, "structure": {"cell": {"a": 15.119, "b": 6.263, "c": 6.065}, "sites": [["Ca", "2a", 0, 0.0793, 0], ["Al", "4b", 0.1203, 0.6522, 0.2228], ["Al", "4b", 0.2493, 0.8352, 0.7341], ["S", "2a", 0, 0.812, 0.3603], ["S", "4b", 0.1184, 0.7286, 0.8612], ["S", "4b", 0.1191, 0.3064, 0.3114], ["S", "4b", 0.2448, 0.8176, 0.3543]], "relaxed_in": "r²SCAN", "starting_structure": "a guess, made by putting other elements into another crystal's structure, and relaxing or resizing it with learned potentials"}, "ground_state": {"method": "r²SCAN", "program": "our DFT code", "energy_above_hull_meV_per_atom": 53, "magnetic_order": "none"}, "notes_on_the_results": {"notes": ["VASP then ran HSE06 on four of the defect's structures and on the perfect cell, with the atoms held. Those are the states that were stable in r²SCAN or might become so, and the hybrid hasn't tested any other charge. The valence-band top is the perfect cell's highest level, moved by r²SCAN's step from its k-point to the true top, and the gap of 4.5 eV is HSE06's by our DFT code.", "As the Fermi level rises through the gap, the defect's charge goes from +1 to −1. (+1/−1) lies 0.83 eV above the valence-band top and 3.69 eV below the conduction-band bottom. It takes more than one electron at once, but there the charge 0 lies 0.05 eV higher, so near that a negative U isn't shown.", "Counting from the valence-band top, the study from r²SCAN's energies, in the same gap, has (+1/0) unsettled at 0.28 eV; (0/−1) at 1.29 eV. That study's energy at a charge of 0 isn't plain r²SCAN's, whose self-interaction tends to spread a carrier. The trapped hole's energy is taken from its orbital, as calculated in the same structure without that carrier.", "At a charge of −1, it has 4 S at 2.37 to 2.47 Å, where Al had 4 S at 2.23 to 2.31 Å. At a charge of +1, it has 4 S at 2.29 to 2.71 Å, where Al had 4 S at 2.23 to 2.31 Å, and lies 0.5 Å off the site, and one S atom has moved 1.4 Å off its site, and two S have formed a bond of 2.19 Å.", "With self-interaction taken out, the study in r²SCAN traps a hole 1.29 eV from the valence-band top, at a charge of 0. Methods can differ by half an eV or more on such a carrier, even on one structure.", "HSE06 often makes so wide a gap too narrow, by a few tenths of an eV or, in the widest, by over 2 eV, so levels may lie further from one edge or both than is given, and one just inside the true gap may be missed."]}, "run_times": {"this_property": ["Our DFT code, r²SCAN single point (24 atoms, 18 k-points): 22 s on 4 vCPUs (AMD EPYC).", "Our DFT code, HSE06 single point with band energies (24 atoms, 12 k-points, bands at 5 k-points): 2.7 min on 16 vCPUs (AMD EPYC).", "Our DFT code, r²SCAN single point with band energies (24 atoms, 36 k-points, bands at 4 k-points): 35 s on 4 vCPUs (AMD EPYC).", "Our DFT code, r²SCAN DFPT Γ-point phonons, permittivity and Born charges with their ground state (24 atoms, 18 k-points, further k-points of its own for the field's response): 76 s on 16 vCPUs (AMD EPYC).", "pydefect, finite-size charge corrections, 21 runs: 2 to 5 s each on 4 vCPUs (AMD EPYC), summing to 55 s.", "Its runs, timed or not, include those on the perfect crystal, and the semilocal search for the defect's structures."]}}